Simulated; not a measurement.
{"formula": "Cs2BeZrSe4", "space_group": "Fddd", "property": "electric field gradients and quadrupole couplings", "method": {"name": "r²SCAN+rVV10", "program": "dft", "known_error": "In our tests on 74 crystals, 83 quadrupole couplings of various elements lay typically 10% from the measured ones, and within 25% four times in five, though small ones can be far off."}, "notes": ["The gradients are for atoms at rest. Vzz is the tensor's principal value of largest size. A coupling is the size of eQVzz/h, for the isotope's tabulated quadrupole moment Q (Stone, IAEA, INDC(NDS)-0833, 2021).", "The remaining notes are on the crystal's structure and ground state.", "The gap in r²SCAN+rVV10 is typically 20 to 30% too narrow, by our tests."], "values": {"sites": {"Cs": {"Vzz_1e21_V_per_m2": 5.98, "asymmetry": 0.75, "isotope": "133Cs", "quadrupole_coupling_size_MHz": 0.496, "highest_NQR_line_MHz": 0.1}, "Be": {"Vzz_1e21_V_per_m2": -0.076, "asymmetry": 0.03, "Vzz_axis": "along a", "isotope": "9Be", "quadrupole_coupling_size_MHz": 0.097, "highest_NQR_line_MHz": 0.049}, "Zr": {"Vzz_1e21_V_per_m2": -5.29, "asymmetry": 0.19, "isotope": "91Zr", "quadrupole_coupling_size_MHz": 22.5, "highest_NQR_line_MHz": 6.71}, "Se": {"Vzz_1e21_V_per_m2": 11.3, "asymmetry": 0.28}}}, "structure": {"origin_choice": 2, "cell": {"a": 5.913, "b": 14.359, "c": 25.634}, "sites": [["Cs", "16g", 0.125, 0.125, 0.4481], ["Be", "8a", 0.125, 0.125, 0.125], ["Zr", "8b", 0.125, 0.125, 0.625], ["Se", "32h", 0.0978, 0.2816, 0.3228]], "relaxed_in": "r²SCAN+rVV10", "starting_structure": "a calculated one from the Alexandria database"}, "ground_state": {"method": "r²SCAN+rVV10", "program": "dft", "energy_above_hull_meV_per_atom": 64, "magnetic_order": "none"}, "run_times": {"this_property": ["r²SCAN+rVV10 single point with electric field gradients (16 atoms, 80 k-points): 18 s on 16 vCPUs (Intel Xeon)."]}}